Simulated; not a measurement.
{"formula": "Hg2WO4", "space_group": "C2/c", "property": "lattice thermal conductivity", "of": {"temperature_K": 300}, "method": {"name": "the phonons' Boltzmann equation with three-phonon, four-phonon and isotope scattering, and wave-like tunnelling between branches, on forces from r²SCAN+rVV10", "program": "The DFT code, phono3py 4.13 and FourPhonon 1.3, with our own scripts for the force constants", "known_error": "In our test of r²SCAN near 300 K on 44 crystals that are bonded in three dimensions, it lay typically 13% above single crystals' measured values and 50% above polycrystals', and one in ten was off by a factor of 2."}, "notes": ["The crystal is taken as perfectly ordered, and any mixing of its elements on one kind of site, as in a solid solution, would usually lower the conductivity, and greatly if their masses differ widely.", "The conductivity is a mean over directions, for the perfect lattice as it is at 0 K, whether or not that survives to this temperature.", "The force constants were fitted to the forces in 100 randomly displaced supercells, with Born charges found by perturbation theory with r²SCAN.", "The strongest bonds set the cubic forces' share, which says little of a loosely held atom.", "The carriers' medians are weighted by the heat that each mode carries, and that of the free path needn't be the product of the other two. These medians follow whichever modes still carry the heat, so more scattering can raise them.", "The carriers' speed along a direction is only its part that way, and the figures that name no direction are of the mean.", "Branches are counted from the lowest at each wavevector.", "The phonons' mesh has 550 wavevectors, and a listed mode's share of the heat is that of all its equivalent wavevectors together. The modes nearest Γ also stand for the longer waves that the mesh misses, so their shares, and those of the lowest frequencies, depend on the mesh. The four-phonon rates are sampled at random, so the lifetime and share of a mode that is scattered mostly that way can be far off.", "Tunnelling between branches is in the conductivity, and is left out of the shares of the heat and of the medians.", "Wavevectors q are in the reciprocal axes of the conventional cell. After ≡ comes the shortest equivalent one.", "The values leave out spin–orbit coupling.", "The remaining notes are on the crystal's structure and ground state.", "The gap in r²SCAN+rVV10 is typically 20 to 30% too narrow, by our tests."], "structure": {"cell": {"a": 8.705, "b": 11.452, "c": 4.907, "beta": 114.24}, "sites": [["Hg", "8f", 0.1392, 0.1091, 0.4813], ["W", "4e", 0, 0.5991, 0.25], ["O", "8f", 0.1323, 0.4505, 0.1494], ["O", "8f", 0.1452, 0.3048, 0.7028]], "relaxed_in": "r²SCAN+rVV10", "starting_structure": "a calculated one from the Materials Project"}, "values": {"conductivity_W_per_m_K": 2.3, "conductivity_by_axis_W_per_m_K": {"a": 2.3, "b": 1.0, "c": 2.6}, "principal_conductivities_W_per_m_K": [1.0, 1.8, 4.1], "isotopically_pure_conductivity_W_per_m_K": 2.3, "conductivity_in_100_nm_grains_W_per_m_K": 1.7, "conductivity_by_axis_within_one_100_nm_grain_W_per_m_K": {"a": 1.7, "b": 0.79, "c": 2.1}, "frequency_below_which_heat_is_carried_in_100_nm_grains_cm-1": {"50%": 39, "90%": 296}, "percent_of_heat_by_the_lowest_three_branches_in_100_nm_grains": 53, "lattice_thermal_diffusivity_mm2_per_s": 1.1, "isochoric_heat_capacity_MJ_per_m3_K": 2.09, "heat_carriers": {"median_free_path_nm": 22, "median_speed_km_per_s": 1.7, "median_lifetime_ps": 15, "percent_of_heat_capacity_that_carries_half_the_heat": 1.1}, "heat_carriers_along_the_best_direction": {"median_speed_km_per_s": 1.8, "median_lifetime_ps": 17, "percent_of_heat_capacity_that_carries_half_the_heat": 0.52}, "heat_carriers_along_the_worst_direction": {"median_speed_km_per_s": 0.8, "median_lifetime_ps": 15, "percent_of_heat_capacity_that_carries_half_the_heat": 0.5}, "frequency_below_which_heat_is_carried_cm-1": {"50%": 33, "90%": 217}, "percent_of_heat_by_frequency_cm-1": {"0 to 50": 67, "50 to 100": 16, "100 to 150": 3, "150 to 200": 3, "200 to 250": 1, "250 to 300": 3, "300 to 350": 1, "350 to 400": 1, "400 to 450": 0, "over 450": 5}, "percent_of_heat_by_branch": {"1": 17, "2": 25, "3": 22, "4": 2, "5": 1, "6": 1, "7 to 42": 32}, "modes_that_carry_the_most_heat": [{"branch": 3, "at": "q = (0, 0, 1/11)", "equivalent_wavevectors": 2, "frequency_cm-1": 31, "speed_km_per_s": 4.8, "lifetime_ps": 35, "percent_of_heat": 4.5}, {"branch": 2, "at": "q = (1/5, 0, −1/11)", "equivalent_wavevectors": 2, "frequency_cm-1": 14, "speed_km_per_s": 2.6, "lifetime_ps": 93, "percent_of_heat": 4.2}, {"branch": 3, "at": "q = (0, 1/5, 1/11)", "equivalent_wavevectors": 4, "frequency_cm-1": 33, "speed_km_per_s": 4.2, "lifetime_ps": 23, "percent_of_heat": 3.8}, {"branch": 2, "at": "q = (1/5, 1/5, −1/11)", "equivalent_wavevectors": 4, "frequency_cm-1": 15, "speed_km_per_s": 2.5, "lifetime_ps": 51, "percent_of_heat": 3.3}, {"branch": 3, "at": "q = (1/5, 1/5, 0)", "equivalent_wavevectors": 4, "frequency_cm-1": 37, "speed_km_per_s": 3.7, "lifetime_ps": 17, "percent_of_heat": 2.5}, {"branch": 3, "at": "q = (1/5, 0, 0)", "equivalent_wavevectors": 2, "frequency_cm-1": 37, "speed_km_per_s": 4.1, "lifetime_ps": 20, "percent_of_heat": 2.1}, {"branch": 2, "at": "q = (0, 0, 1/11)", "equivalent_wavevectors": 2, "frequency_cm-1": 14, "speed_km_per_s": 2.0, "lifetime_ps": 82, "percent_of_heat": 1.9}, {"branch": 3, "at": "q = (0, 1/5, 0)", "equivalent_wavevectors": 2, "frequency_cm-1": 16, "speed_km_per_s": 2.6, "lifetime_ps": 46, "percent_of_heat": 1.5}], "heat_capacity_weighted_anharmonic_linewidth_percent_of_frequency": 2.7, "cubic_forces_at_classical_thermal_displacements_percent_of_harmonic": 15, "four_phonon_percent_of_heat_carrying_phonons_scattering": 17, "tunnelling_percent_of_conductivity": 7}, "ground_state": {"method": "r²SCAN+rVV10", "program": "dft", "energy_above_hull_meV_per_atom": 0, "magnetic_order": "none"}, "notes_on_the_results": {"notes": ["The direction of the lowest principal value lies along b.", "The conductivity would be 21% higher without four-phonon scattering, and 1% lower in the relaxation-time approximation.", "Our own correction for the longest sound waves, which phono3py's mesh samples poorly, gives 13% of the conductivity.", "The grains' walls are taken to scatter every phonon. The conductivity in grains includes 0.17 W/(m K) of tunnelling, which was calculated again with the walls' scattering added to the modes' widths. The values by axis within one grain include tunnelling.", "Tunnelling isn't calculated again for the mean values without four-phonon scattering and with one isotope of each element, but is held at 0.17 W/(m K).", "By the fitted force constants, the lowest optical mode at Γ is 43 cm⁻¹, moving the atoms mostly along b, with 90% of its kinetic energy on Hg; and the lowest mode of the waves that double the cell, at the zone-boundary point q = (1, 0, 0) ≡ (0, 1, 0), is 17 cm⁻¹, moving the atoms mostly along a, with 63% of its kinetic energy on Hg and 27% on W. Under 40 cm⁻¹ the fit can be off by tens of cm⁻¹, and can hide a weak instability. A mode can be low because its atoms are heavy, so these shares needn't show which atom is held most loosely.", "A separate calculation of its harmonic spectrum, by frozen waves, found no imaginary mode at its own wavevectors."]}, "run_times": {"this_property": ["Drawing of randomly displaced supercells: 2 s on 4 vCPUs (AMD EPYC).", "r²SCAN+rVV10 single point, 98 runs: from 7 s (56 atoms, 4 k-points) to 29 s (70 atoms, 2×2×2 k-mesh) on 16 vCPUs, summing to 20 min.", "r²SCAN+rVV10 single point, 6 runs (42 atoms): from 17 s (4 k-points) to 24 s (6 k-points) on 4 vCPUs (AMD EPYC), summing to 2.1 min.", "r²SCAN DFPT permittivity and Born charges with their ground state (14 atoms, 72 k-points, further k-points of its own for the field's response): 37 s on 16 vCPUs (AMD EPYC).", "phono3py and FourPhonon, phonon Boltzmann transport with three-phonon scattering and randomly sampled four-phonon processes, after a fit of force constants to given forces (14 atoms, 550 three-phonon q-points): 5.8 min on 16 vCPUs (AMD EPYC).", "Together these used 7.2 vCPU-hours."]}}